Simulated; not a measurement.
{"formula": "C8H6O2", "space_group": "P2_1/c", "property": "electric field gradients and quadrupole couplings", "method": {"name": "r²SCAN+rVV10", "program": "dft", "known_error": "In our tests on 74 crystals, 83 quadrupole couplings of various elements lay typically 10% from the measured ones, and within 25% four times in five, though small ones can be far off."}, "notes": ["The gradients are for atoms at rest. Vzz is the tensor's principal value of largest size. A coupling is the size of eQVzz/h, for the isotope's tabulated quadrupole moment Q (Stone, IAEA, INDC(NDS)-0833, 2021). A site's number counts its element's sites in the structure's order.", "Our tests had no ²H. Where water or a CH₃, NH₃ or NH₄ group turns, a measured coupling is an average, and can be far smaller.", "The remaining notes are on the crystal's structure and ground state.", "In a crystal of molecules, the gap in r²SCAN+rVV10 was typically 35 to 45% narrower than by G₀W₀ in our tests."], "values": {"sites": {"C1": {"Vzz_1e21_V_per_m2": 3.14, "asymmetry": 0.03}, "C2": {"Vzz_1e21_V_per_m2": 3.83, "asymmetry": 0.08}, "C3": {"Vzz_1e21_V_per_m2": 4.05, "asymmetry": 0.06}, "C4": {"Vzz_1e21_V_per_m2": 2.53, "asymmetry": 0.22}, "C5": {"Vzz_1e21_V_per_m2": 5.39, "asymmetry": 0.24}, "C6": {"Vzz_1e21_V_per_m2": 2.52, "asymmetry": 0.23}, "C7": {"Vzz_1e21_V_per_m2": 3.88, "asymmetry": 0.01}, "C8": {"Vzz_1e21_V_per_m2": 5.35, "asymmetry": 0.21}, "H1": {"Vzz_1e21_V_per_m2": 2.89, "asymmetry": 0.05, "isotope": "2H", "quadrupole_coupling_size_MHz": 0.2, "highest_NQR_line_MHz": 0.152}, "H2": {"Vzz_1e21_V_per_m2": 2.86, "asymmetry": 0.02, "isotope": "2H", "quadrupole_coupling_size_MHz": 0.197, "highest_NQR_line_MHz": 0.149}, "H3": {"Vzz_1e21_V_per_m2": 2.74, "asymmetry": 0.07, "isotope": "2H", "quadrupole_coupling_size_MHz": 0.19, "highest_NQR_line_MHz": 0.145}, "H4": {"Vzz_1e21_V_per_m2": 2.41, "asymmetry": 0.06, "isotope": "2H", "quadrupole_coupling_size_MHz": 0.167, "highest_NQR_line_MHz": 0.127}, "H5": {"Vzz_1e21_V_per_m2": 2.47, "asymmetry": 0.04, "isotope": "2H", "quadrupole_coupling_size_MHz": 0.171, "highest_NQR_line_MHz": 0.13}, "H6": {"Vzz_1e21_V_per_m2": 2.8, "asymmetry": 0.04, "isotope": "2H", "quadrupole_coupling_size_MHz": 0.193, "highest_NQR_line_MHz": 0.147}, "O1": {"Vzz_1e21_V_per_m2": -18.0, "asymmetry": 0.35, "Vzz_axis": "at 90° to its shortest bond (to C)", "isotope": "17O", "quadrupole_coupling_size_MHz": 11.1, "highest_NQR_line_MHz": 3.26}, "O2": {"Vzz_1e21_V_per_m2": -17.8, "asymmetry": 0.34, "Vzz_axis": "at 90° to its shortest bond (to C)", "isotope": "17O", "quadrupole_coupling_size_MHz": 11.0, "highest_NQR_line_MHz": 3.24}}}, "structure": {"cell": {"a": 10.99, "b": 3.708, "c": 15.472, "beta": 109.13}, "sites": [["C", "4e", 0.0895, 0.2131, 0.4384], ["C", "4e", 0.1164, 0.1046, 0.361], ["C", "4e", 0.1811, 0.1633, 0.5242], ["C", "4e", 0.2343, 0.5606, 0.8689], ["C", "4e", 0.2642, 0.6797, 0.7876], ["C", "4e", 0.2982, 0.5057, 0.0328], ["C", "4e", 0.3244, 0.6204, 0.9549], ["C", "4e", 0.3909, 0.5638, 0.1247], ["H", "4e", -0.0024, 0.1627, 0.931], ["H", "4e", 0.0468, 0.1467, 0.2935], ["H", "4e", 0.1629, 0.2499, 0.5858], ["H", "4e", 0.357, 0.6782, 0.3022], ["H", "4e", 0.3715, 0.0874, 0.6803], ["H", "4e", 0.4146, 0.7556, 0.9613], ["O", "4e", 0.1937, 0.6322, 0.7092], ["O", "4e", 0.4843, 0.7385, 0.6406]], "relaxed_in": "r²SCAN+rVV10", "starting_structure": "a measured one from the Crystallography Open Database"}, "ground_state": {"method": "r²SCAN+rVV10", "program": "dft", "energy_above_hull_meV_per_atom": 256, "magnetic_order": "none"}, "notes_on_the_results": {"notes": ["By Löwdin's projections, O1's p orbital along the axis of Vzz holds 1.86 electrons, and the two across it 1.43 each on average; O2's p orbital along the axis of Vzz holds 1.85 electrons, and the two across it 1.44 each on average. These counts move charge from anions to cations, so they compare only between sites with like neighbours, and to about 0.03 electron. In our tests such counts followed large changes of a gradient, but not always those of about 10%.", "The remaining notes are on the crystal's structure and ground state.", "Its volume ends 7% smaller than in the measured structure from which it began. The calculation leaves out thermal and zero-point expansion."]}, "run_times": {"this_property": ["r²SCAN+rVV10 single point with electric field gradients (64 atoms, 60 k-points): 16 s on 16 vCPUs (AMD EPYC).", "r²SCAN+rVV10 single point (64 atoms, 60 k-points): 28 s on 16 vCPUs (Intel Xeon).", "Together these used 12 vCPU-minutes."]}}